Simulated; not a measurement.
{"formula": "TiNbCu", "space_group": "P4/nmm", "property": "relaxed structure and formation energy", "method": {"name": "r²SCAN", "program": "dft", "known_error": "On alloys and other crystals with few anions or none in our tests, it missed measured formation enthalpies by 0.05 eV per atom and volumes by 1.5% on average. Its competing phases and elements may have used any of our builds. Put on one zero, their energies agreed within 0.13 meV per atom in nine of ten, but about one magnetic run in fifty ended in another state."}, "notes": ["A learned potential took the relaxation's first steps, and DFT finished it. No distortion of lower symmetry was looked for, except any that an order of spins or orbitals brings, so the crystal may be unstable against one.", "The hull is built from a list of measured and predicted phases of these elements, in the same method. Most of those were relaxed by a learned potential and then loosely by DFT, which in a few left the potential's cell as it was.", "In our tests the cohesive energies of 22 transition metals missed by 0.4 eV per atom on average, and a compound carries its elements' errors in proportion.", "The states at the Fermi level are averaged over about 0.1 eV.", "The formation energy is relative to ω-Ti (lower in r²SCAN than its usual form), bcc Nb and fcc Cu.", "Our list of phases has no other structure of this formula, so none was compared."], "values": {"formation_energy_eV_per_atom": -0.074, "energy_above_hull_meV_per_atom": 21, "cohesive_energy_eV_per_atom": 5.08, "band_gap_eV": 0.0, "states_at_fermi_level_per_eV_per_atom": 0.88, "unenhanced_sommerfeld_coefficient_mJ_per_K2_per_mol_of_atoms": 2.08, "density_g_per_cm3": 7.33, "volume_Å3_per_atom": 15.44, "magnetic_order": "none", "dimensions_of_bonding": 3, "is_polar": false, "nearest_neighbours_Å": {"Cu–Cu": 2.59, "Ti–Cu": 2.66, "Nb–Nb": 2.78}, "neighbours": {"Ti": "5 Cu (1 at 2.66 and 4 at 2.67 Å), 5 Nb (4 at 2.81 and 1 at 3.27 Å) and 4 Ti at 3.21 Å", "Nb": "8 Nb (4 at 2.78 and 4 at 3.21 Å), 5 Ti (4 at 2.81 and 1 at 3.27 Å) and 1 Cu at 3.06 Å", "Cu": "4 Cu at 2.59 Å, 5 Ti (1 at 2.66 and 4 at 2.67 Å) and 1 Nb at 3.06 Å"}, "lowest_mixture_of_other_formulas": [{"formula": "TiCu", "space_group": "P4/nmm", "share_of_atoms": 0.667, "formation_energy_eV_per_atom": -0.143, "structure_is_from": "the Materials Project"}, {"formula": "Nb", "share_of_atoms": 0.333}], "energy_above_that_mixture_meV_per_atom": 21}, "structure": {"origin_choice": 2, "cell": {"a": 3.21, "c": 8.986}, "sites": [["Ti", "2c", 0.25, 0.25, 0.2258], ["Nb", "2c", 0.25, 0.25, 0.5896], ["Cu", "2c", 0.25, 0.25, 0.9302]], "relaxed_in": "r²SCAN", "before_relaxation": {"source": "a calculated one from the Alexandria database", "space_group": "P4/nmm", "origin_choice": 2, "cell": {"a": 3.233, "c": 9.053}, "sites": [["Ti", "2c", 0.25, 0.25, 0.2273], ["Nb", "2c", 0.25, 0.25, 0.5903], ["Cu", "2c", 0.25, 0.25, 0.9294]]}}, "notes_on_the_results": {"notes": ["The relaxed crystal is itself among the listed phases, one from Alexandria.", "No lower state came from starting with parallel or opposed spins."]}, "run_times": {"relaxation_and_ground_state": ["The learned potential PET-MAD, first guess at the structure, which DFT may not use (6 atoms): 17 s on 4 vCPUs (AMD EPYC).", "r²SCAN single point, 17 runs: from 4 s (6 atoms, 100 k-points, spin-polarised) to 46 s (12 atoms, 192 k-points, spin-polarised, light settings) on 4 vCPUs, summing to 3.5 min.", "r²SCAN single point (12 atoms, 192 k-points, spin-polarised, light settings): 11 s on 16 vCPUs (AMD EPYC).", "r²SCAN relaxation (6 atoms, 384 k-points, 5 steps): 8 s on 4 vCPUs (Intel Xeon 6975P-C).", "r²SCAN single point with band energies (6 atoms, 432 k-points, bands at 234 k-points): 11 s on 4 vCPUs (Intel Xeon 6975P-C).", "Together these used 20 vCPU-minutes."]}}